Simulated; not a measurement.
{"formula": "Na2S2", "space_group": "P6_3/mmc", "property": "the cohesive energy", "method": {"name": "diffusion Monte Carlo on cohesion, starting from the crystal as relaxed in r²SCAN", "program": "QMCPACK 4.4.0; Quantum ESPRESSO 7.5", "as_run": ["QMCPACK calculated the energy by diffusion Monte Carlo, with the nodes of LDA's orbitals, for the structure that r²SCAN relaxed, and moved no atom."], "by_quantity": ["cohesive energy: diffusion Monte Carlo"], "in_general": "Fixed-node diffusion Monte Carlo on LDA's orbitals with ccECP pseudopotentials, extrapolated from two supercells and two time steps, without vibrations or spin–orbit coupling. In our tests this set-up missed twelve simple crystals' measurements without zero-point energy (Goldzak et al., 2022) by 0.05 eV per atom on average and 0.12 at most. r²SCAN's average was 0.06. This set-up missed some compounds of Ti or later groups' metals by up to 0.8. Quantum ESPRESSO gives the crystal's orbitals and size corrections, and QMCPACK its energy. The free atoms are QMCPACK's on PySCF's orbitals, or PySCF's alone for H, Li, Be, Na and Mg. Our own scripts extrapolate the energies.", "caveats": ["The error is that of the walks' statistics and of the extrapolation from two supercells to an endless crystal, with an allowance for the fixed nodes and the pseudopotentials. That allowance, 0.06 eV per atom, mostly cancels between two forms of one formula. But a run scatters by about 0.02, or about its statistical error where that is larger, and such scatter doesn't cancel.", "This is β-Na₂S₂, one of its two hexagonal forms."]}, "notes": ["QMCPACK calculated the energy by diffusion Monte Carlo, with the nodes of LDA's orbitals, for the structure that r²SCAN relaxed, and moved no atom.", "The error is that of the walks' statistics and of the extrapolation from two supercells to an endless crystal, with an allowance for the fixed nodes and the pseudopotentials. That allowance, 0.06 eV per atom, mostly cancels between two forms of one formula. But a run scatters by about 0.02, or about its statistical error where that is larger, and such scatter doesn't cancel. The statistical error is a chosen aim, which longer walks would lower."], "structure": {"cell": {"a": 4.457, "c": 10.214}, "sites": [["Na", "2a", 0, 0, 0], ["Na", "2c", "1/3", "2/3", 0.25], ["S", "4f", "1/3", "2/3", 0.6443]], "relaxed_in": "r²SCAN", "starting_structure": "a calculated one from the Materials Project"}, "values": {"cohesive_energy_by_diffusion_Monte_Carlo_in_eV_per_atom": 3.07, "correction_by_diffusion_Monte_Carlo_to_the_cohesive_energy_in_eV_per_atom": 0.05}, "notes_on_the_results": {"notes": ["Cohesive energy by diffusion Monte Carlo: 3.07 ± 0.07 eV per atom, from free atoms with the same pseudopotentials, without zero-point motion.", "r²SCAN itself gives 3.02 eV per atom, so the correction by diffusion Monte Carlo is 0.05 ± 0.07.", "The walks were in supercells of 16 and 72 atoms at a time step of 0.025 Ha⁻¹, and in the smaller at 0.05 too. Their cohesive energies were first corrected in LDA, by +0.314 and −0.002 eV per atom for their k-points, and by −0.276 and −0.061 for their size, after Kwee, Zhang and Krakauer (2008). The extrapolation to an endless crystal then changes the larger's by +0.026, and that to no time step by +0.018. The walks' statistics alone give an error of 0.013."], "on_the_method": {"uncertainty_of_the_calculation": {"cohesive energy": "0.07 eV per atom"}}}, "run_times": {"this_calculation": ["Quantum ESPRESSO, LDA ground states without and with the KZK finite-size correction (8 atoms, 72 k-points, 110 Ry cutoff): 22 s on 16 vCPUs (AMD EPYC)."]}}